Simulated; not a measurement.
{"formula": "VOF2", "space_group": "P1", "property": "band gap and magnetic moments under pressure", "method": {"name": "r²SCAN+U (U = 1 eV on V), from cells of slightly less and more volume with the shape and atoms relaxed, at 0 K", "program": "dft", "known_error": "In our tests of r²SCAN on nine mostly stiff crystals without moments, the gap's dE/d ln V was on average 1.0 eV from the measured one and its dE/dP 7 meV per GPa, though a soft crystal's error per GPa can be many times that, and those tests say nothing of a magnet's slopes."}, "notes": ["The remaining notes are on the crystal's structure and ground state.", "In our tests on five chlorides and bromides, the gap in r²SCAN with a U was up to 1.5 eV too narrow. We have tested no fluoride, whose gap may be several eV too narrow.", "r²SCAN+U can choose the wrong magnetic order, or give one to a crystal that really has none."], "caution": "Some of these results are doubtful; see the notes after them.", "structure": {"cell": {"a": 5.136, "b": 5.128, "c": 13.11, "alpha": 90.09, "beta": 90.34, "gamma": 119.9}, "sites": [["V", "1a", 0, 0, 0], ["V", "1a", 0.0142, -0.0019, 0.4939], ["V", "1a", 0.3268, 0.7071, 0.3278], ["V", "1a", 0.3669, 0.6686, 0.8375], ["V", "1a", 0.628, 0.327, 0.1631], ["V", "1a", 0.7344, 0.3616, 0.6661], ["O", "1a", -0.0092, 0.5724, 0.7501], ["O", "1a", 0.0774, 0.7757, 0.4196], ["O", "1a", 0.3488, 0.2581, 0.0862], ["O", "1a", 0.411, -0.0044, 0.2524], ["O", "1a", 0.6521, 0.7494, 0.914], ["O", "1a", 0.9156, 0.2686, 0.5856], ["F", "1a", 0.0665, 0.3317, 0.9157], ["F", "1a", 0.2543, 0.9297, 0.9134], ["F", "1a", 0.2509, 0.3582, 0.4174], ["F", "1a", 0.3376, 0.106, 0.5858], ["F", "1a", 0.4108, 0.4056, 0.7472], ["F", "1a", 0.5805, -0.0019, 0.7422], ["F", "1a", 0.5965, 0.5976, 0.2565], ["F", "1a", 0.6553, 0.9356, 0.4223], ["F", "1a", 0.7469, 0.0758, 0.0867], ["F", "1a", 0.7469, 0.6807, 0.5886], ["F", "1a", 0.9349, 0.6725, 0.0865], ["F", "1a", 0.9933, 0.4112, 0.2503]], "relaxed_in": "r²SCAN+U (U = 1 eV on V)", "starting_structure": "a calculated one from the Materials Project"}, "values": {"gap_slope_with_pressure_meV_per_GPa": -50.1, "gap_slope_with_log_volume_eV": 1.19, "least_direct_gap_slope_with_log_volume_eV": 0.94, "log_moment_slope_with_log_volume": 0.03, "hydrostatic_bulk_modulus_GPa": 23.8}, "ground_state": {"method": "r²SCAN+U", "program": "dft", "energy_above_hull_meV_per_atom": 26, "band_gap_eV": 1.31, "magnetic_order": "ferromagnetic", "kind_of_order_is_decided_in_this_method": false}, "notes_on_the_results": {"notes": ["With 2% less and more volume (steps of 0.02 in ln V), and the shape and atoms relaxed, in the same magnetic order, the pressure changes by +0.50 and −0.45 GPa, which is a bulk modulus of 23.8 GPa. Each 1% of volume changes a by 0.52%, b by 0.52% and c by −0.01%, and the angles too.", "The r²SCAN+U gap changes by −24 meV when squeezed and by +23 meV when stretched, so dE/d ln V is 1.19 eV and dE/dP is −50.1 meV per GPa.", "The least direct gap changes by −18 meV when squeezed and by +20 meV when stretched, so its dE/d ln V is 0.94 eV and its dE/dP is −39.6 meV per GPa.", "The integral of the spin density's size, which is 0.32 μB per atom, changes by −0.06% when squeezed and by +0.06% when stretched, so d ln m/d ln V is 0.03. The net moment doesn't change.", "A slope of under 1 eV in the volume is within the method's error, so even its sign is unsure.", "The remaining notes are on the crystal's structure and ground state.", "The crystal lies 26 meV per atom above another structure of this formula, one from our own calculations in space group Cc.", "The magnetic order is undecided, since the lowest states are too close to rank with confidence."]}, "run_times": {"this_property": ["r²SCAN+U relaxation in a fixed cell, 9 runs (24 atoms, 160 k-points, spin-polarised): from 86 s (2 steps) to 5.1 min (7 steps) on 16 vCPUs (AMD EPYC), summing to 37 min.", "r²SCAN+U single point with band energies, 3 runs (24 atoms, 160 k-points, bands at 57 k-points, spin-polarised): 65 to 88 s each on 16 vCPUs (AMD EPYC), summing to 3.9 min.", "Together these used 11 vCPU-hours."]}}